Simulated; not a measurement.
{"formula": "Fe2NiIr", "space_group": "Cmmm", "property": "plasma frequency and Fermi velocity", "method": {"name": "r²SCAN", "program": "The DFT code and BoltzTraP2 26.3.1", "known_error": "In our tests on 28 metals, its plasma frequencies missed the measured ones by 13% in the median and were mostly too high, most of all in the magnets Fe and FeSn, at 1.7 and 2.6 times the measured."}, "notes": ["BoltzTraP2 interpolated the bands from 891 irreducible k-points. The sums over the Fermi surface are at 300 K, without spin–orbit coupling. The plasma frequency is Drude's, unscreened. All electrons are taken to have one mean free path λ, which isn't calculated. Correlations that make electrons heavier are left out.", "These are the figures of the magnetic order that is given, and can change much with that order.", "The remaining notes are on the crystal's structure and ground state.", "r²SCAN puts the magnetic metals Cr, Fe and Co too low in energy beside many of their compounds, so one that has been made can seem unstable, most of all where that element is among its competing phases.", "r²SCAN can give a metal moments that are too large, or that the real one lacks, and can choose the wrong order."], "values": {"plasma_frequency_eV": 3.67, "rms_fermi_velocity_1e5_m_per_s": 3.2, "resistivity_times_mean_free_path_1e-16_ohm_m2": 12.8, "lowest_plasma_frequency_eV": 2.77, "highest_plasma_frequency_eV": 4.15, "resistivity_times_mean_free_path_along_best_axis_1e-16_ohm_m2": 10.3, "resistivity_times_mean_free_path_along_worst_axis_1e-16_ohm_m2": 20.4}, "structure": {"cell": {"a": 5.323, "b": 6.797, "c": 2.75}, "sites": [["Fe", "4e", 0.25, 0.25, 0], ["Ni", "2c", 0.5, 0, 0.5], ["Ir", "2d", 0, 0, 0.5]], "relaxed_in": "r²SCAN", "starting_structure": "a calculated one from the Alexandria database"}, "ground_state": {"method": "r²SCAN", "program": "dft", "energy_above_hull_meV_per_atom": 68, "magnetic_order": "antiferromagnetic"}, "notes_on_the_results": {"notes": ["The plasma frequency is 4.15 eV along b, 3.92 along a and 2.77 along c, with a root mean square of 3.67. On their own k-mesh, these sums have 0.62 states per eV and atom at the Fermi level.", "The resistivity times λ is 10.3 × 10⁻¹⁶ Ω m² along b, 11.3 along a and 20.4 along c, with a harmonic mean of 12.8."]}, "run_times": {"this_property": ["r²SCAN single point with band energies, 6 runs (8 atoms, 2,028 k-points, spin-polarised): from 30 s (bands at 343 k-points) to 38 s (bands at 446 k-points) on 16 vCPUs (AMD EPYC), summing to 3.4 min.", "BoltzTraP2, band interpolation and Boltzmann transport, 3 runs (8 atoms, 12 bands): from 4 s (150 irreducible k-points) to 9 s (891 irreducible k-points) on 4 vCPUs (AMD EPYC), summing to 18 s.", "Together these used 56 vCPU-minutes."]}}